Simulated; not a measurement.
{"formula": "BeSnP2", "space_group": "I-42d", "property": "dielectric response", "method": {"name": "r²SCAN perturbation theory, at 0 K", "program": "dft", "known_error": "In our tests against measurements, in r²SCAN, electronic permittivities of main-group and closed-shell compounds were typically 4% too high (65 crystals), and static ones under 20 were 4% off (85, mostly measured at room temperature)."}, "notes": ["In our tests on crystals that have gaps under 1.5 eV and no Pb or Bi, the electronic permittivity was up to 40% off.", "The indices and the reflectance, at normal incidence, hold well below the gap and above the vibrations, and the polarisability is by Clausius and Mossotti's relation. A single permittivity is a mean over directions, and the single index and the reflectance follow from the mean electronic permittivity. The principal indices are listed lowest first, and the birefringence is their spread.", "Tensors have x along a and y in the plane of a and b, and a Born tensor is that of the atom at its site's listed position, with a row for each direction of the field.", "The listed frequencies are harmonic, at Γ and transverse, with each degenerate set given once. Stability away from Γ wasn't calculated.", "The static permittivity is for a cell that keeps its shape, so it leaves out any part from a piezoelectric strain.", "The values leave out spin–orbit coupling.", "The remaining notes are on the crystal's structure and ground state.", "The gap in r²SCAN is typically 20 to 30% too narrow, by our tests."], "caution": "Some of these results are doubtful; see the notes after them.", "values": {"static_permittivity": 11.8, "electronic_permittivity": 9.81, "ionic_permittivity": 1.95, "refractive_index": 3.13, "principal_refractive_indices": [3.071, 3.162, 3.162], "birefringence": 0.091, "reflectance_below_the_gap": 0.266, "electronic_polarisability_Å3_per_formula_unit": 14.2, "static_permittivity_tensor": [[11.7, 0, 0], [0, 11.7, 0], [0, 0, 11.8]], "electronic_permittivity_tensor": [[10.0, 0, 0], [0, 10.0, 0], [0, 0, 9.43]], "born_charges_e": [{"site": "Be", "mean": 1.19, "tensor": [[1.12, 0.37, 0], [-0.37, 1.12, 0], [0, 0, 1.32]]}, {"site": "Sn", "mean": 2.49, "tensor": [[2.45, -0.47, 0], [0.47, 2.45, 0], [0, 0, 2.58]]}, {"site": "P", "mean": -1.84, "tensor": [[-1.66, 0, 0], [0, -1.91, -0.15], [0, -0.29, -1.95]]}], "infrared_active_frequencies_cm-1": [106, 171, 209, 312, 338, 357, 485, 538, 569], "permittivity_that_each_adds": [0.01, 0.43, 0.43, 0.14, 0.14, 0.12, 0.07, 0.37, 0.23], "other_optical_frequencies_cm-1": [137, 307, 312, 343, 350, 555], "highest_polar_longitudinal_frequency_cm-1": 590}, "structure": {"cell": {"a": 5.408, "c": 10.874}, "sites": [["Be", "4a", 0, 0, 0], ["Sn", "4b", 0, 0, 0.5], ["P", "8d", 0.1986, 0.25, 0.125]], "relaxed_in": "r²SCAN", "starting_structure": "a calculated one from the Materials Project"}, "ground_state": {"method": "r²SCAN", "program": "dft", "energy_above_hull_meV_per_atom": 5, "magnetic_order": "none"}, "notes_on_the_results": {"notes": ["The k-mesh may be coarse for the vibrations. It wasn't refined further, since a small error in their forces would change the static permittivity by under 4%.", "The least direct gap is only 1.38 eV in r²SCAN, whose gaps are usually too narrow, so the electronic permittivity and the figures that follow from it may be too large. In our tests r²SCAN's ε∞ was 7% above measurement in GaAs, but 29% in Cu₂O, whose band edge has d states.", "Of the 1.95 that the ions add to the mean permittivity, 0.43 comes from the vibration at 171 cm⁻¹ (kinetic energy 55% P, 27% Sn and 18% Be), 0.43 from that at 209 cm⁻¹ (67% P, 17% Sn and 16% Be) and 0.37 from that at 538 cm⁻¹ (81% Be and 19% P). The polar vibrations' mean frequency, weighted by what each adds and taken over inverse squares, is 251 cm⁻¹.", "The lowest optical vibration's kinetic energy is 82% Sn and 17% P, and the highest one's 77% Be and 23% P."]}, "run_times": {"this_property": ["r²SCAN DFPT Γ-point phonons, permittivity and Born charges with their ground state (8 atoms, 147 k-points, 8×8×8 k-mesh for the density and further k-points of its own for the field's response): 29 s on 16 vCPUs (AMD EPYC)."]}}